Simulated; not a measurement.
{"title": "P in place of N, by its depth in AlN(0001)-2×2 with Al adatoms", "sort": "surface segregation", "process": "epitaxy on AlN from the vapour, or its doping, pretreatment or contamination", "equation": "P (deep) + N (shallow) → P (shallow) + N (deep)", "surface": "AlN(0001)-2×2 with Al adatoms: the face that ends in Al, with one adatom over a second-layer atom (the T4 site) and one rest atom in each 2×2 unit. It is clean.", "series": [{"series": "surface segregation, as the crystal changes (dopant: P; its sublattice: anion sites; face: (0001)-2×2 with metal adatoms; cover: none)", "what_changes": "the crystal", "here": "AlN"}, {"series": "surface segregation, as the dopant changes (its sublattice: anion sites; crystal: AlN; face: (0001)-2×2 with metal adatoms; cover: none)", "what_changes": "the dopant", "here": "P"}, {"series": "surface segregation, as the face changes (dopant: P; its sublattice: anion sites; crystal: AlN; cover: none)", "what_changes": "the face", "here": "(0001)-2×2 with metal adatoms"}], "method": {"slab": "The slab has 10 atomic layers, and was built at the bulk's r²SCAN+rVV10 lattice constants. Its lowest two layers are held, as is the underside's ending of H on three dangling bonds in four and BF₃ on the fourth. The top's reconstruction and cover were chosen, and weren't tested against others. The dopant was relaxed from the lattice's sites. No other form, such as an interstitial, was searched for. For this record DFT relaxed all but the 45 held atoms of the slab's 144 (Al₆₃B₃PN₅₉H₉F₉), in a periodic cell of 10.75 by 10.75 Å at 120° (1.00 nm²) that is 27.5 Å high. Any DFT that went into making the slab beforehand, as for its lattice constants, was done in our DFT code, another plane-wave PAW code.", "dft": "Plane-wave PAW DFT in VASP 6.6.1, with a cutoff of 500 eV, a 2×2 mesh of k-points shifted from Γ by 0.5 and 0.5 of a step, Gaussian smearing of 0.02 eV and a dipole correction. The PAW datasets are VASP's Al, B_GW, F_GW_new, H_GW, N_GW_new and P_h, whose projectors are applied in real space on slabs. Structures were converged on r²SCAN+rVV10's own forces, to 0.03 eV/Å unless a doubt says otherwise, by our optimiser, in which a learned potential only chooses the next point. Each energy is then a single point from a fresh start, with its total moment held at a whole number. Where a closed shell on a slab had orbitals that polarise easily, or a narrow gap, a start with opposed moments was tried too, and a triplet if that won, if the gap was narrow or, in r²SCAN+rVV10, if one atom had filled and empty levels close together. A molecule with a small gap was tried at other total moments. Other methods began from r²SCAN+rVV10's moments, and on a slab kept an open shell's total. The lowest state is given, and that search can miss a lower one. The values in HSE06-D3(BJ), rev-vdW-DF2 and RPBE are such single points on r²SCAN+rVV10's structures, and not those methods' own minima or saddles. RPBE has no dispersion term, so can put a state that dispersion binds, as it does a large adsorbed molecule, far too high. Short launches in RPBE start each run, seed its spins, and print the charges of r²SCAN+rVV10's orbitals, which they then hold still. Their energies and forces, of which VASP can warn, aren't used.", "search": "Each slab was relaxed by DFT from the built lattice, with no search for rebuilt forms, so a lower form may exist."}, "known_errors": ["This sort of step missed our check against measurements. Against 6 measured segregation enthalpies on Si(001) and Ge(001), r²SCAN+rVV10 was off by 0.29 eV on average (53% of their mean size), and too low in 4. On the same structures the error was 0.30 eV (53%) in HSE06-D3(BJ), 0.26 eV (47%) in rev-vdW-DF2, 0.28 eV (51%) in RPBE. Of 9 differences over 0.3 eV between those cases, r²SCAN+rVV10 had the right sign in 8, and was off by 0.39 eV (72%) on average. The references are all one laboratory's, from growth that may not have reached equilibrium, and no compound was checked. These checks, and any counts of repeated searches, are from calculations in our DFT code, another code. On our DFT code's structures for 81 cases, VASP's barriers and energies differed from that code's by a mean 0.016 eV in r²SCAN+rVV10 (1.4% of their mean size), by 0.009 eV or less in HSE06-D3(BJ) and RPBE (under 1%), and by 0.031 eV in rev-vdW-DF2 (3%). In the 38 quickest of 64 cases that were repeated whole, r²SCAN+rVV10's values differed by a median 0.013 eV (1%). But three of those searches ended with another path or site, and had values up to fourfold, or 1.5 eV, apart.", "In our DFT code, a finer k-mesh moved barriers and reaction energies by under 0.01 eV on average (under 1%), and by 0.17 eV at most.", "Segregation energies can depend more on the k-mesh than that average, where the dopant gives a carrier. A dopant can also give its carrier to the surface's own states, and its energy then needn't have levelled off by the deep reference's layer. Those tests were in our DFT code.", "Energies are electronic ones, extrapolated to no smearing, with no zero-point, thermal or entropy terms and no spin–orbit coupling. They hold for this slab and coverage, and the slab's size wasn't varied for this case."], "doubts": ["Some of these results are doubtful; see the notes after them."], "values": [{"quantity": "segregation energy to the second atomic layer", "definition": "The neutral slab's energy with the P atom there, less that with it in the sixth atomic layer, so it's negative where the shallower site is favoured. There is one P atom to 100 Å² of the face, so neither state is the dilute bulk's. Where a layer has several such sites, the lowest counts.", "eV": {"r²SCAN+rVV10": -2.18, "HSE06-D3(BJ)": -2.0, "rev-vdW-DF2": -2.01, "RPBE": -2.07}, "agreement": "The slab's 3 methods with dispersion agree on the sign, and span 0.18 eV, or 8% of r²SCAN+rVV10's value. RPBE, without dispersion, has the same sign as r²SCAN+rVV10."}, {"quantity": "segregation energy to the fourth atomic layer", "definition": "As for the value before, at this site.", "eV": {"r²SCAN+rVV10": -0.62, "HSE06-D3(BJ)": -0.62, "rev-vdW-DF2": -0.57, "RPBE": -0.6}, "agreement": "The slab's 3 methods with dispersion agree on the sign, and span 0.05 eV, or 8% of r²SCAN+rVV10's value. RPBE, without dispersion, has the same sign as r²SCAN+rVV10."}], "notes": ["HSE06-D3(BJ)'s exact exchange is on VASP's coarser grid (PRECFOCK = Fast). "], "states": {"about": "All of these are r²SCAN+rVV10's, unless a key names another method. An atom's number is its place in the cell, and a bonded neighbour is any atom within about 1.3 times the sum of the covalent radii, which at a saddle can be a mere contact. A slab's gap and edges are those of the whole thin slab at its k-points, surface states and underside included, so they aren't the material's own. Those points omit Γ, so they can overstate even the slab's gap, and serve only to compare states. The dipole is the whole cell's, and is positive where its positive end is on top. Bader's charges are left out where their basins were doubtful, and on a slab with covalent bonds between like atoms, where their signs can mislead. Hirshfeld's are on another scale, and are usually several times smaller. ", "each": [{"state": "P in the second atomic layer", "formula": "Al₆₃B₃PN₅₉H₉F₉", "forms_relaxed_by_dft": 2, "bonded_neighbours_Å": {"P17": "Al7 2.28, Al6 2.28, Al3 2.30, Al29 2.43"}, "hirshfeld_charges_e": {"P17": -0.19}, "gap_eV": {"r²SCAN+rVV10": 1.18, "HSE06-D3(BJ)": 1.52}, "band_edges_from_the_vacuum_eV": {"r²SCAN+rVV10": {"highest_filled": -4.21, "lowest_empty": -3.03}, "HSE06-D3(BJ)": {"highest_filled": -4.33, "lowest_empty": -2.8}}, "dipole_e_Å": 0.71, "positions_Å": "Al3 0.62 1.08 18.85; Al6 4.01 3.04 18.94; Al7 0.62 5.00 18.94; P17 1.77 3.06 18.58; Al29 1.79 3.10 16.15"}, {"state": "P in the fourth atomic layer", "formula": "Al₆₃B₃PN₅₉H₉F₉", "forms_relaxed_by_dft": 2, "bonded_neighbours_Å": {"P39": "Al29 2.21, Al25 2.21, Al27 2.21, Al51 2.25, Al3 2.60"}, "hirshfeld_charges_e": {"P39": -0.18}, "gap_eV": {"r²SCAN+rVV10": 1.38, "HSE06-D3(BJ)": 1.75}, "band_edges_from_the_vacuum_eV": {"r²SCAN+rVV10": {"highest_filled": -4.42, "lowest_empty": -3.04}, "HSE06-D3(BJ)": {"highest_filled": -4.57, "lowest_empty": -2.82}}, "dipole_e_Å": 0.55, "positions_Å": "Al3 0.90 1.55 18.19; Al25 1.95 -0.28 16.26; Al27 -1.21 1.55 16.26; Al29 1.95 3.38 16.26; P39 0.90 1.55 15.59; Al51 0.90 1.55 13.34"}, {"state": "P in the sixth atomic layer", "formula": "Al₆₃B₃PN₅₉H₉F₉", "forms_relaxed_by_dft": 2, "bonded_neighbours_Å": {"P64": "Al76 2.18, Al54 2.18, Al52 2.18, Al49 2.18"}, "hirshfeld_charges_e": {"P64": -0.21}, "gap_eV": {"r²SCAN+rVV10": 1.48, "HSE06-D3(BJ)": 1.86}, "band_edges_from_the_vacuum_eV": {"r²SCAN+rVV10": {"highest_filled": -4.48, "lowest_empty": -3.0}, "HSE06-D3(BJ)": {"highest_filled": -4.62, "lowest_empty": -2.76}}, "dipole_e_Å": 0.62, "positions_Å": "Al49 3.44 -0.25 13.73; Al52 6.56 1.55 13.73; Al54 3.44 3.35 13.73; P64 4.48 1.55 13.06; Al76 4.48 1.55 10.88"}]}, "notes_on_the_results": {"doubts": ["The slab is bonded otherwise in the state “P in the fourth atomic layer” than in “P in the sixth atomic layer” (Al3–P39 formed), so the energy between them includes that rebuilding."]}, "run_times": ["r²SCAN+rVV10 relaxation in VASP, with the learned potential PET-MAD choosing the steps, 6 runs (144 atoms): 1,188 to 1,806 s each on 32 vCPUs (AMD EPYC, Intel Xeon).", "r²SCAN+rVV10 single point in VASP, after a rough start in RPBE, 6 runs (144 atoms): 400 to 2,147 s each on 32 vCPUs (AMD EPYC, Intel Xeon).", "rev-vdW-DF2 single point in VASP, after a rough start in RPBE, 3 runs (144 atoms): 370 to 461 s each on 16 vCPUs (AMD EPYC).", "RPBE single point in VASP, after a rough start in RPBE, 3 runs (144 atoms): 351 to 502 s each on 16 vCPUs (AMD EPYC).", "HSE06-D3(BJ) single point in VASP, after a rough start in RPBE, 3 runs (144 atoms): 2,570 to 7,362 s each on 32 vCPUs (AMD EPYC, Intel Xeon)."]}